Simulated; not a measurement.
{"formula": "Ti(H2PO4)(PO4)", "space_group": "P2_1/c", "property": "spin–orbit splittings at the band edges", "method": {"name": "r²SCAN with spin–orbit coupling", "program": "dft", "known_error": "In our tests on 11 semiconductors with no atom heavier than tellurium, r²SCAN's split-off energies were typically 5% under the measured ones (in Carrier and Wei, arXiv:cond-mat/0403409), while its gaps are usually too narrow, and its spin splittings have had only one test against measurement (Sakano et al., arXiv:1205.3005)."}, "notes": ["The bands, and so the gap, were made self-consistent with spin–orbit coupling, with no atom moved.", "The crystal has an inversion, which with time reversal keeps every level twofold, so no band's spins are split.", "Coordinates of k are in the reciprocal axes of the conventional cell.", "The remaining notes are on the crystal's structure and ground state.", "In a wide-gap oxide of Ti, V, Nb, Ta, Mo or W, the gap in r²SCAN+rVV10 is typically 0 to 15% below the measured edge of absorption, by our tests."], "structure": {"cell": {"a": 5.148, "b": 6.302, "c": 18.375, "beta": 89.25}, "sites": [["Ti", "4e", 0.2386, 0.2245, 0.1679], ["H", "4e", 0.1649, 0.6928, 0.0571], ["H", "4e", 0.379, 0.1458, 0.4417], ["P", "4e", 0.2362, 0.6782, 0.9394], ["P", "4e", 0.2761, 0.7728, 0.7147], ["O", "4e", 0.0292, 0.2637, 0.5772], ["O", "4e", 0.0713, 0.7718, 0.7758], ["O", "4e", 0.2196, 0.0698, 0.4289], ["O", "4e", 0.2416, 0.5784, 0.6658], ["O", "4e", 0.2457, 0.5337, 0.1655], ["O", "4e", 0.304, 0.7216, 0.0218], ["O", "4e", 0.4527, 0.2714, 0.7519], ["O", "4e", 0.4582, 0.7256, 0.3973]], "relaxed_in": "r²SCAN+rVV10", "starting_structure": "a calculated one from the Materials Project"}, "values": {"r²SCAN_gap_without_the_coupling_eV": 3.31, "r²SCAN_gap_with_the_coupling_eV": 3.31, "valence_top_at": "zone-boundary point k = (0.5, 0, 0)", "conduction_bottom_at": "near k = (0, 0.25, 0)", "valence_spin_splitting_meV": 0, "valence_spin_splitting_coefficient_α_eV_Å": 0, "conduction_spin_splitting_meV": 0, "conduction_spin_splitting_coefficient_α_eV_Å": 0}, "ground_state": {"method": "r²SCAN+rVV10", "program": "dft", "energy_above_hull_meV_per_atom": 9, "magnetic_order": "none"}, "notes_on_the_results": {"notes": ["Without the coupling, neither edge is a threefold level that lies clear of the other bands, so no split-off energy is given."]}, "run_times": {"this_property": ["r²SCAN single point, 2 runs (52 atoms): 8 s (16 k-points) and 19 s (70 k-points) on 16 vCPUs (AMD EPYC).", "r²SCAN single point with band energies, 2 runs (52 atoms, 16 k-points): 17 s (bands at 29 k-points) and 26 s (bands at 58 k-points) on 16 vCPUs (AMD EPYC).", "r²SCAN+SOC single point with band energies (52 atoms, 16 k-points, with a search for the band edges over many further k-points): 29 s on 16 vCPUs (AMD EPYC).", "Together these used 26 vCPU-minutes."]}}